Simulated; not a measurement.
{"formula": "La2MgPt3Zn4", "space_group": "P-4m2", "property": "electric field gradients and quadrupole couplings", "method": {"name": "r²SCAN", "program": "dft", "known_error": "These runs use's own PAW data, which differ from the ground state's."}, "notes": ["The gradients are for atoms at rest. Vzz is the tensor's principal value of largest size. A coupling is the size of eQVzz/h, for the isotope's tabulated quadrupole moment Q (Stone, IAEA, INDC(NDS)-0833, 2021). A site's number counts its element's sites in the structure's order.", "Spin–orbit coupling is left out, which can move the gradients at and beside Pt. In our tests it moved some heavy elements' by next to nothing, and Bi's in Bi₂Se₃ by over half.", "At La, Mg, Zn1, Zn2 and Zn3, a coarser mesh of k-points may change the gradient by up to a quarter, or by 0.04 × 10²¹ V/m² where it is small."], "structure": {"cell": {"a": 4.098, "c": 11.738}, "sites": [["La", "2g", 0, 0.5, 0.2643], ["Mg", "1a", 0, 0, 0], ["Pt", "1b", 0.5, 0.5, 0], ["Pt", "2g", 0, 0.5, 0.6377], ["Zn", "1c", 0.5, 0.5, 0.5], ["Zn", "1d", 0, 0, 0.5], ["Zn", "2g", 0, 0.5, 0.8592]], "relaxed_in": "r²SCAN", "starting_structure": "a calculated one from the Alexandria database"}, "values": {"sites": {"La": {"Vzz_1e21_V_per_m2": 4.9, "asymmetry": 0.04, "isotope": "139La", "quadrupole_coupling_size_MHz": 24.4, "highest_NQR_line_MHz": 5.22}, "Mg": {"Vzz_1e21_V_per_m2": 0.1, "asymmetry": 0.0, "isotope": "25Mg", "quadrupole_coupling_size_MHz": 0.496, "highest_NQR_line_MHz": 0.149}, "Pt1": {"Vzz_1e21_V_per_m2": -16.3, "asymmetry": 0.0, "Vzz_axis": "along c"}, "Pt2": {"Vzz_1e21_V_per_m2": -19.8, "asymmetry": 0.02, "Vzz_axis": "along c (towards a neighbouring Zn)"}, "Zn1": {"Vzz_1e21_V_per_m2": -1.2, "asymmetry": 0.0, "isotope": "67Zn", "quadrupole_coupling_size_MHz": 3.55, "highest_NQR_line_MHz": 1.06}, "Zn2": {"Vzz_1e21_V_per_m2": -1.47, "asymmetry": 0.0, "isotope": "67Zn", "quadrupole_coupling_size_MHz": 4.35, "highest_NQR_line_MHz": 1.3}, "Zn3": {"Vzz_1e21_V_per_m2": 6.25, "asymmetry": 0.66, "isotope": "67Zn", "quadrupole_coupling_size_MHz": 18.4, "highest_NQR_line_MHz": 5.16}}}, "ground_state": {"method": "r²SCAN", "program": "dft", "energy_above_hull_meV_per_atom": null, "magnetic_order": "none"}, "notes_on_the_results": {"notes": ["By Löwdin's projections in the DFT code, Pt1's d orbitals hold 9.35 electrons, and dxy + dx²−y² − (dxz + dyz)/2 − dz² is +0.04, with z along the axis of Vzz; Pt2's d orbitals hold 9.22 electrons, and dxy + dx²−y² − (dxz + dyz)/2 − dz² is −0.03, with z along the axis of Vzz. These counts move charge from anions to cations, so they compare only between sites with like neighbours, and to about 0.03 electron. A positive imbalance makes Vzz more positive, but uneven p orbitals, which aren't counted, often outweigh it.", "The gradient at Pt1 and Pt2 is what is left of large parts that cancel.", "We haven't compared a gradient at Pt1 and Pt2 with measurement, so the known error doesn't cover it.", "The remaining notes are on the crystal's structure and ground state.", "We don't give the energy above the hull, which is in doubt."]}, "run_times": {"this_property": ["r²SCAN single point with electric field gradients (10 atoms, 1,960 k-points): 1.8 min on 4 vCPUs (Intel Xeon).", "r²SCAN single point with electric field gradients on a coarser k-mesh as a check (10 atoms, 968 k-points): 93 s on 4 vCPUs (Intel Xeon).", "r²SCAN single point (10 atoms, 432 k-points): 46 s on 4 vCPUs (AMD EPYC).", "Together these used 16 vCPU-minutes."]}}